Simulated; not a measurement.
{"formula": "LaCuAs2", "space_group": "P4/nmm", "property": "electric field gradients and quadrupole couplings", "method": {"name": "r²SCAN", "program": "dft", "known_error": "In our tests on 74 crystals, 83 quadrupole couplings of various elements lay typically 10% from the measured ones, and within 25% four times in five, though small ones can be far off."}, "notes": ["The gradients are for atoms at rest. Vzz is the tensor's principal value of largest size. A coupling is the size of eQVzz/h, for the isotope's tabulated quadrupole moment Q (Stone, IAEA, INDC(NDS)-0833, 2021). A site's number counts its element's sites in the structure's order."], "caution": "Some of these results are doubtful; see the notes after them.", "structure": {"origin_choice": 2, "cell": {"a": 4.011, "c": 10.382}, "sites": [["La", "2c", 0.25, 0.25, 0.2611], ["Cu", "2a", 0.75, 0.25, 0], ["As", "2b", 0.75, 0.25, 0.5], ["As", "2c", 0.25, 0.25, 0.8583]], "relaxed_in": "r²SCAN", "starting_structure": "a calculated one from the Open Quantum Materials Database"}, "values": {"sites": {"La": {"Vzz_1e21_V_per_m2": -0.4, "asymmetry": 0.0, "isotope": "139La", "quadrupole_coupling_size_MHz": 2.0, "highest_NQR_line_MHz": 0.429}, "Cu": {"Vzz_1e21_V_per_m2": 0.88, "asymmetry": 0.0, "Vzz_axis": "along c", "isotope": "63Cu", "quadrupole_coupling_size_MHz": 4.66, "highest_NQR_line_MHz": 2.33}, "As1": {"Vzz_1e21_V_per_m2": -32.6, "asymmetry": 0.0, "isotope": "75As", "quadrupole_coupling_size_MHz": 245, "highest_NQR_line_MHz": 122}, "As2": {"Vzz_1e21_V_per_m2": 1.23, "asymmetry": 0.0, "isotope": "75As", "quadrupole_coupling_size_MHz": 9.24, "highest_NQR_line_MHz": 4.62}}}, "ground_state": {"method": "r²SCAN", "program": "dft", "energy_above_hull_meV_per_atom": 6, "magnetic_order": "none"}, "notes_on_the_results": {"notes": ["By Löwdin's projections, Cu's d orbitals hold 9.74 electrons, and dxy + dx²−y² − (dxz + dyz)/2 − dz² is +0.04, with z along the axis of Vzz. These counts move charge from anions to cations, so they compare only between sites with like neighbours, and to about 0.03 electron. A positive imbalance makes Vzz more positive, but uneven p orbitals, which aren't counted, often outweigh it.", "At La, As1 and As2, a coarser mesh of k-points may change the gradient by up to a quarter, or by 0.04 × 10²¹ V/m² where it is small.", "The remaining notes are on the crystal's structure and ground state.", "The crystal lies 6 meV per atom above another structure of this formula, one built by analogy in space group Fmm2."]}, "run_times": {"this_property": ["r²SCAN single point with electric field gradients (8 atoms, 2,400 k-points): 15 s on 16 vCPUs (AMD EPYC).", "r²SCAN single point with electric field gradients (8 atoms, 1,152 k-points): 25 s on 4 vCPUs (AMD EPYC).", "r²SCAN single point (8 atoms, 576 k-points): 19 s on 4 vCPUs (AMD EPYC).", "Together these used 6.9 vCPU-minutes."]}}